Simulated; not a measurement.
{"material": "amorphous Y₀.₆Ga₀.₄O₀.₉₁N₀.₃₉ on 4H-SiC", "family": "amorphous insulators on GaN and silicon carbide", "design": {"channel": "4H-SiC", "host": "Y", "guest": "Ga", "share": 0.4, "nitrogen": 0.3}, "what": "one cell of amorphous Y₀.₆Ga₀.₄O₀.₉₁N₀.₃₉", "formula": "Ga20Y30N20O45", "method": "Quenched from the melt with the learned potential PET-MAD, which also gave the vibrations, and relaxed with its cell in r²SCAN (our DFT code). The gap with vibrations is from one snapshot, so its difference from the gap at rest is noisy. A gap is at Γ. It passes over one filled level for every 20 anions, and up to as many empty ones that are spread over fewer than ten atoms. The optical permittivity is from r²SCAN in VASP.", "check_against_measurements": {"summary": "Barriers for holes were compared with 18 photoemission values from three groups, mostly of simple oxides on GaN. A change of insulator within one group's values was 0.63 eV off, against 1.03 eV for predicting no change, but among the metal oxides alone it was hardly better than predicting no change. Barriers for electrons failed the same check (1.6 eV off, no better than no change), and oxynitrides, the interface's own dipole and the other properties are unchecked.", "properties": {"barrier for holes": {"bar": "missed, with an error in a change of 0.63 eV, where 0.5 was allowed and predicting no change gives 1.03", "least_change_taken_as_resolved": "0.65 eV"}}, "failed": {"barrier for electrons": "an error in a change of 1.63 eV, against a bar of 0.50 and 1.60 for predicting no change"}}, "known_limit": "Against 12 measured cases on GaN and SiC, ten of this method's conduction edges were within about 0.8 eV, as often high as low. MgO's was about 3 eV too low, and that of an oxide of Al and Ti 1.5 eV too high. So a change in the barrier for electrons between insulators was no better than predicting none.", "caveats": ["By our own rule, a cell is partly crystallised if its cations' strongest Bragg peak is over half a perfect crystal's. Glassy ones have 0.15 to 0.4 of it, and some lie between.", "The hybrid's gaps of these glasses can miss those of real films by about 2 eV either way. Silica's is 9.9 eV against a measured 8.9 (Afanas'ev and Stesmans, 2000), and MgO's barriers on GaN are 2.3 eV for holes and 0.1 for electrons, against a measured 1.2 and 2.8 (Supardan and colleagues, 2019)."], "quench_ps": 13.8, "partly_crystallised": false, "density_g_cm3": 5.041, "optical_permittivity_zz": 4.314, "gap_ev": {"r2scan": 2.491, "hse06": 3.284, "dielectric_dependent_pbe0": 3.864, "dielectric_dependent_pbe0_with_vibrations": 3.58}, "cations": {"Ga": {"anions_around": 3.95, "median_bond_angstrom": 1.909}, "Y": {"anions_around": 5.867, "median_bond_angstrom": 2.316}}, "largest_force_left_ev_angstrom": 0.024, "structure_from_learned_potential": {"lattice_angstrom": [[11.878, 0.0, 0.0], [0.0, 11.878, 0.0], [0.0, 0.0, 11.878]], "sites_fractional": [["N", 0.9488, 0.8912, 0.7963], ["Ga", 0.4656, 0.3661, 0.395], ["N", 0.0098, 0.5179, 0.8378], ["N", 0.649, 0.6049, 0.2313], ["Ga", 0.2435, 0.6382, 0.1443], ["O", 0.0276, 0.0098, 0.0527], ["Y", 0.1258, 0.9296, 0.4212], ["Y", 0.7632, 0.6004, 0.0852], ["Y", 0.585, 0.631, 0.8111], ["Y", 0.2322, 0.1971, 0.8394], ["O", 0.9994, 0.9805, 0.2817], ["Ga", 0.8426, 0.3104, 0.56], ["O", 0.4196, 0.025, 0.3932], ["Y", 0.9325, 0.854, 0.1353], ["O", 0.744, 0.4182, 0.519], ["Y", 0.5682, 0.3424, 0.1293], ["Ga", 0.7277, 0.1386, 0.6712], ["Y", 0.48, 0.324, 0.6942], ["N", 0.6042, 0.3345, 0.3111], ["Y", 0.1946, 0.9376, 0.0655], ["N", 0.6842, 0.7947, 0.7896], ["N", 0.4841, 0.8653, 0.5966], ["Y", 0.7284, 0.4743, 0.3483], ["O", 0.2131, 0.526, 0.2572], ["O", 0.2498, 0.966, 0.2432], ["Y", 0.3569, 0.0803, 0.5631], ["O", 0.7556, 0.9005, 0.1708], ["N", 0.9084, 0.2658, 0.9273], ["Y", 0.7312, 0.3795, 0.8538], ["N", 0.8572, 0.1518, 0.1925], ["O", 0.7505, 0.1858, 0.518], ["Y", 0.5919, 0.9634, 0.4617], ["N", 0.4169, 0.6635, 0.9108], ["O", 0.2345, 0.9354, 0.5989], ["O", 0.3197, 0.4489, 0.7396], ["O", 0.8586, 0.367, 0.7037], ["O", 0.6214, 0.6814, 0.0001], ["Ga", 0.3418, 0.8303, 0.653], ["Y", 0.2779, 0.1509, 0.3087], ["N", 0.2278, 0.5435, 0.5255], ["Y", 0.8226, 0.5592, 0.6136], ["Ga", 0.6249, 0.1225, 0.8881], ["Y", 0.0378, 0.3663, 0.3559], ["N", 0.3076, 0.0595, 0.9707], ["Ga", 0.0133, 0.1145, 0.1836], ["Ga", 0.4199, 0.9552, 0.9254], ["Y", 0.053, 0.1447, 0.6132], ["O", 0.7112, 0.6402, 0.4684], ["O", 0.6791, 0.9951, 0.6327], ["O", 0.8785, 0.1114, 0.6998], ["N", 0.114, 0.2365, 0.2188], ["Ga", 0.0712, 0.5302, 0.9783], ["O", 0.6603, 0.0887, 0.337], ["O", 0.9694, 0.2579, 0.4895], ["Y", 0.1286, 0.8903, 0.7638], ["Ga", 0.3927, 0.1714, 0.0364], ["O", 0.9837, 0.0008, 0.5199], ["O", 0.1068, 0.7305, 0.1627], ["O", 0.021, 0.5529, 0.3576], ["O", 0.8778, 0.3916, 0.2833], ["Ga", 0.334, 0.5817, 0.6461], ["Ga", 0.0869, 0.6202, 0.4844], ["O", 0.3601, 0.1869, 0.7169], ["Ga", 0.0121, 0.617, 0.2205], ["Y", 0.6804, 0.8589, 0.9687], ["N", 0.3858, 0.7041, 0.1825], ["N", 0.2157, 0.5322, 0.0259], ["N", 0.4384, 0.4645, 0.118], ["O", 0.9669, 0.5193, 0.0987], ["Y", 0.1312, 0.4793, 0.6918], ["O", 0.1065, 0.0738, 0.786], ["Y", 0.2693, 0.3762, 0.1535], ["O", 0.5486, 0.4354, 0.8429], ["Y", 0.8824, 0.7151, 0.8237], ["Ga", 0.972, 0.3557, 0.8196], ["N", 0.4925, 0.2529, 0.5131], ["Y", 0.8578, 0.0642, 0.3819], ["Y", 0.9275, 0.0687, 0.8801], ["O", 0.3447, 0.8837, 0.8077], ["O", 0.4895, 0.5928, 0.6452], ["Y", 0.7334, 0.7633, 0.3196], ["O", 0.5554, 0.8168, 0.3579], ["Ga", 0.2909, 0.7339, 0.8609], ["Ga", 0.471, 0.729, 0.0433], ["O", 0.0873, 0.7674, 0.4582], ["Ga", 0.6224, 0.2208, 0.42], ["N", 0.4527, 0.5315, 0.3849], ["Ga", 0.2947, 0.5078, 0.3898], ["O", 0.3166, 0.2995, 0.9729], ["O", 0.7561, 0.5578, 0.7948], ["N", 0.6412, 0.2243, 0.7696], ["O", 0.8773, 0.6978, 0.2244], ["Y", 0.4231, 0.8863, 0.2443], ["O", 0.7742, 0.9078, 0.4367], ["O", 0.8841, 0.7247, 0.6407], ["Y", 0.5348, 0.673, 0.487], ["O", 0.8432, 0.7594, 0.0005], ["O", 0.7447, 0.0447, 0.959], ["O", 0.7304, 0.4102, 0.0479], ["N", 0.2488, 0.705, 0.7073], ["Y", 0.89, 0.3254, 0.1072], ["O", 0.9987, 0.5201, 0.5725], ["N", 0.4915, 0.8925, 0.0571], ["Ga", 0.5876, 0.8929, 0.7174], ["O", 0.5562, 0.1768, 0.0219], ["O", 0.1745, 0.8112, 0.9332], ["Ga", 0.4892, 0.5748, 0.2262], ["O", 0.0996, 0.3014, 0.7331], ["O", 0.1993, 0.1253, 0.479], ["O", 0.3951, 0.2208, 0.1808], ["Y", 0.8563, 0.9009, 0.6259], ["O", 0.547, 0.9947, 0.8398], ["Y", 0.3802, 0.4785, 0.9299], ["Y", 0.7, 0.0731, 0.15], ["O", 0.308, 0.3446, 0.3512]]}, "structure_after_r2scan": {"lattice_angstrom": [[11.781, 0.162, -0.16], [0.162, 11.829, -0.159], [-0.16, -0.159, 11.971]], "sites_fractional": [["N", 0.9501, 0.8891, 0.7931], ["Ga", 0.4605, 0.3731, 0.3942], ["N", 0.0118, 0.5171, 0.8301], ["N", 0.6496, 0.6016, 0.2295], ["Ga", 0.2455, 0.6488, 0.1361], ["O", 0.024, 0.0091, 0.0557], ["Y", 0.127, 0.9259, 0.422], ["Y", 0.7695, 0.5976, 0.0879], ["Y", 0.5847, 0.6282, 0.8126], ["Y", 0.2322, 0.1952, 0.8403], ["O", 0.0011, 0.9821, 0.2855], ["Ga", 0.8324, 0.2991, 0.562], ["O", 0.4197, 0.0269, 0.3964], ["Y", 0.9363, 0.8508, 0.1391], ["O", 0.7389, 0.4134, 0.5198], ["Y", 0.5754, 0.3478, 0.1295], ["Ga", 0.727, 0.1311, 0.6751], ["Y", 0.4765, 0.3233, 0.6942], ["N", 0.598, 0.3333, 0.3127], ["Y", 0.1969, 0.9446, 0.062], ["N", 0.6847, 0.7885, 0.7958], ["N", 0.4857, 0.8658, 0.597], ["Y", 0.7224, 0.4736, 0.3518], ["O", 0.2166, 0.5446, 0.2489], ["O", 0.2525, 0.9723, 0.2384], ["Y", 0.3542, 0.0816, 0.5619], ["O", 0.7553, 0.8994, 0.1723], ["N", 0.92, 0.2674, 0.927], ["Y", 0.7331, 0.3772, 0.8555], ["N", 0.8528, 0.1539, 0.1975], ["O", 0.7375, 0.176, 0.5224], ["Y", 0.5952, 0.9646, 0.465], ["N", 0.4198, 0.6621, 0.9128], ["O", 0.2346, 0.9377, 0.5969], ["O", 0.3208, 0.4528, 0.7368], ["O", 0.8577, 0.3602, 0.703], ["O", 0.6265, 0.6817, 0.0024], ["Ga", 0.3448, 0.8335, 0.655], ["Y", 0.2735, 0.1577, 0.3098], ["N", 0.2258, 0.5447, 0.5248], ["Y", 0.8234, 0.5501, 0.6177], ["Ga", 0.6254, 0.1227, 0.8904], ["Y", 0.0278, 0.3619, 0.3666], ["N", 0.308, 0.0634, 0.9708], ["Ga", 0.0096, 0.1118, 0.1889], ["Ga", 0.4226, 0.9577, 0.9267], ["Y", 0.0519, 0.1405, 0.6153], ["O", 0.712, 0.639, 0.47], ["O", 0.6849, 0.9846, 0.6384], ["O", 0.8811, 0.1103, 0.6988], ["N", 0.1043, 0.2397, 0.2218], ["Ga", 0.0702, 0.5325, 0.9728], ["O", 0.6549, 0.0843, 0.3352], ["O", 0.9536, 0.2411, 0.4833], ["Y", 0.1295, 0.8863, 0.7618], ["Ga", 0.393, 0.1753, 0.0392], ["O", 0.9864, 0.9958, 0.5202], ["O", 0.1038, 0.7352, 0.161], ["O", 0.0297, 0.5474, 0.3532], ["O", 0.8732, 0.3983, 0.2807], ["Ga", 0.3331, 0.5841, 0.6437], ["Ga", 0.08, 0.6179, 0.4854], ["O", 0.3584, 0.1883, 0.717], ["Ga", 0.0223, 0.6138, 0.2195], ["Y", 0.6831, 0.8582, 0.9733], ["N", 0.388, 0.713, 0.1782], ["N", 0.2165, 0.5385, 0.0204], ["N", 0.438, 0.4654, 0.1186], ["O", 0.973, 0.5167, 0.0956], ["Y", 0.1322, 0.4752, 0.6872], ["O", 0.1071, 0.0711, 0.7871], ["Y", 0.2681, 0.3839, 0.1524], ["O", 0.549, 0.4349, 0.8433], ["Y", 0.8787, 0.7183, 0.8232], ["Ga", 0.976, 0.3543, 0.8173], ["N", 0.4836, 0.2574, 0.5103], ["Y", 0.8567, 0.067, 0.3843], ["Y", 0.9293, 0.0663, 0.8799], ["O", 0.3473, 0.8848, 0.8083], ["O", 0.4894, 0.5966, 0.6443], ["Y", 0.7358, 0.7602, 0.3208], ["O", 0.5569, 0.8174, 0.3606], ["Ga", 0.2954, 0.7359, 0.8586], ["Ga", 0.476, 0.7323, 0.0443], ["O", 0.0772, 0.7663, 0.4611], ["Ga", 0.612, 0.2181, 0.4179], ["N", 0.4487, 0.5403, 0.3835], ["Ga", 0.2886, 0.5195, 0.3858], ["O", 0.3145, 0.303, 0.9732], ["O", 0.7569, 0.5519, 0.7961], ["N", 0.6408, 0.2205, 0.7722], ["O", 0.882, 0.6958, 0.2258], ["Y", 0.4277, 0.8941, 0.2433], ["O", 0.7771, 0.9071, 0.4372], ["O", 0.8877, 0.7152, 0.6398], ["Y", 0.535, 0.6785, 0.4903], ["O", 0.8487, 0.7564, 0.0022], ["O", 0.7485, 0.0446, 0.9615], ["O", 0.7351, 0.4082, 0.046], ["N", 0.2504, 0.7107, 0.7053], ["Y", 0.8989, 0.3224, 0.1094], ["O", 0.9972, 0.5028, 0.5595], ["N", 0.4958, 0.8966, 0.0578], ["Ga", 0.5911, 0.8897, 0.7203], ["O", 0.557, 0.1803, 0.024], ["O", 0.1793, 0.8143, 0.9327], ["Ga", 0.487, 0.5797, 0.2269], ["O", 0.1024, 0.2991, 0.7278], ["O", 0.1946, 0.1272, 0.4774], ["O", 0.3887, 0.2218, 0.1835], ["Y", 0.8648, 0.8932, 0.6167], ["O", 0.5481, 0.9945, 0.8422], ["Y", 0.3808, 0.4791, 0.931], ["Y", 0.6973, 0.0734, 0.1515], ["O", 0.3003, 0.3552, 0.3468]]}, "run_times": ["r²SCAN and HSE06 on the channel's crystal in our DFT code (8 atoms): 8 s on 16 vCPUs (Intel Xeon).", "melt, quench and vibrations of the glass with PET-MAD, 6 runs (115 atoms): 1,914 to 2,595 s each on 4 vCPUs (AMD EPYC).", "r²SCAN relaxation of the glass in our DFT code, 6 runs (115 atoms): 233 to 635 s each on 16 vCPUs (Intel Xeon).", "levels of the glass in our DFT code, once with HSE06 and twice with dielectric-dependent PBE0, 6 runs (115 atoms): 401 to 928 s each on 16 vCPUs (Intel Xeon).", "melt and quench of the insulator on the channel with PET-MAD, 10 runs (282 atoms): 1,161 to 1,772 s each on 16 vCPUs (AMD EPYC).", "r²SCAN relaxation of the stack in our DFT code, 10 runs (378 atoms): 266 to 667 s each on 16 vCPUs (Intel Xeon)."]}